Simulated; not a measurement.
{"formula": "MnFe2O4", "space_group": "Fd-3m", "property": "relaxed structure and ground state", "method": {"name": "PBE", "program": "dft", "in_general": "The crystal is relaxed with density functional theory in a plane-wave PAW code, using PBE, a GGA functional, with spin. DFT starts from a learned potential's guess (PET-MAD or PET-OMat) where that lies near the starting structure, and from the starting structure too where the guess goes far. A few collinear magnetic orders are tried wherever a moment survives, and the relaxation keeps the starting symmetry unless such an order lowers it. All this is at 0 K, for perfectly ordered crystals, without zero-point energy, spin–orbit coupling, a Hubbard U or long-range dispersion forces.", "caveats": ["The ground state's runs didn't search the filling of the open d or f shell, so a state of lower energy, perhaps with a gap, may have been missed.", "It is calculated as a normal spinel, with all the Mn on the tetrahedral sites. Real samples are partly inverted."]}, "structure": {"origin_choice": 2, "cell": {"a": 8.447}, "sites": [["Mn", "8a", 0.125, 0.125, 0.125], ["Fe", "16d", 0.5, 0.5, 0.5], ["O", "32e", 0.2552, 0.2552, 0.2552]], "relaxed_in": "PBE", "starting_structure": "a measured one from the Crystallography Open Database", "before_relaxation": {"space_group": "Fd-3m", "origin_choice": 2, "cell": {"a": 8.498}, "sites": [["Mn", "8a", 0.125, 0.125, 0.125], ["Fe", "16d", 0.5, 0.5, 0.5], ["O", "32e", 0.2639, 0.2639, 0.2639]]}}, "values": {"volume_Å3_per_atom": 10.76, "density_g_per_cm3": 5.08, "formation_energy_eV_per_atom": -1.332, "band_gap_eV": 0.0, "magnetic_order": "ferrimagnetic", "net_spin_moment_μB_per_formula_unit": 5.0, "largest_atomic_spin_moment_μB": 3.61}, "measured": ["The calculation began from the structure of COD 1528316 (Antic et al., The Journal of Physical Chemistry B, 2004)."], "notes_on_the_results": {"notes": ["Relaxed MnFe₂O₄: space group Fd-3m, 14 atoms in the primitive cell, 10.76 Å³ per atom, 5.08 g/cm³", "Neighbours: Mn has 4 O at 1.91 Å [MnO₄ tetrahedron]. Fe has 6 O at 2.07 Å [FeO₆ octahedron]. O has 1 Mn at 1.91 Å and 3 Fe at 2.07 Å. The shortest Fe–Fe distance is 2.99 Å, Mn–Fe 3.50 Å and Mn–Mn 3.66 Å.", "Formation energy: −1.332 eV per atom, from α-Mn (space group I-43m, taken as ferrimagnetic, unlike the real metal), ferromagnetic bcc Fe (space group Im-3m) and O₂ molecules.", "Magnetism: ferrimagnetic, with a net moment of 5.00 μB per formula unit (μ₀M = 0.773 T). Spins are parallel out to 2.99 Å, and opposed in all of the Fe–Mn pairs at 3.50 Å and in none of the Mn–Mn pairs at 3.66 Å. The moments within atomic spheres, whose radii are about 0.4 of each atom's shortest bond and so grow with it, are Mn −3.08, Fe 3.61, O 0.22 μB.", "This is the lowest state found from 30 collinear starts. On one structure close to the final one, rougher runs with fewer k-points give the states these energies in meV per Mn or Fe atom, by the share of pairs that are opposed: this order (none of Fe–Fe at 2.99 Å, all of Fe–Mn at 3.50 Å and none of Mn–Mn at 3.66 Å), −344; 2/3 of Fe–Fe at 2.99 Å, half of Fe–Mn at 3.50 Å and half of Mn–Mn at 3.66 Å, −174; 2/3 of Fe–Fe at 2.99 Å, half of Fe–Mn at 3.50 Å and all of Mn–Mn at 3.66 Å, −166; parallel, 0. With each relaxed and with the full k-points, this state lies 191 meV per Mn or Fe atom below parallel spins. The list leaves out further states, from −163 up.", "The Mn and Fe ions lie on a symmetry axis with their d level partly filled. Uniform strains that split it led to no clearly lower state, but no run started from a Jahn–Teller distortion that alternates from ion to ion. So PBE could have missed a gap that needs such a distortion, or an order of the orbitals or charges.", "Band gap (PBE): none, as the valence and conduction bands overlap, by at least 0.10 eV. The density of states at the Fermi level, averaged over about 0.1 eV, is 0.23 per eV per atom. Its spin polarisation is 100%, in favour of the minority spin. It is a half-metal: the majority spin has a gap of 2.28 eV, with the Fermi level 0.25 eV above the gap's lower edge."]}, "run_times": {"this_calculation": ["PBE single point, 34 runs (spin-polarised): from 5 s to 4.7 min (both of those: 14 atoms, 5×5×5 k-mesh, light settings) on 4 vCPUs, summing to 24 min.", "PBE single point, 2 runs (28 atoms, 64 k-points, spin-polarised, light settings): 32 to 37 s each on 16 vCPUs (Intel Xeon).", "PBE relaxation (14 atoms, 6×6×6 k-mesh, spin-polarised, 9 steps): 3.6 min on 4 vCPUs (Intel Xeon).", "PBE relaxation, 7 runs (spin-polarised): from 21 s (14 atoms, 7×7×7 k-mesh, 4 steps) to 46 min (28 atoms, 150 k-points, 11 steps) on 16 vCPUs (Intel Xeon), summing to 62 min.", "PBE relaxation, with its SCF unconverged (14 atoms, 7×7×7 k-mesh, spin-polarised): 49 s on 16 vCPUs (Intel Xeon).", "PBE single point with band energies, 2 runs (14 atoms, 9×9×9 k-mesh, spin-polarised): 11 s (bands at 179 k-points) and 19 s (bands at 68 k-points) on 16 vCPUs (AMD EPYC).", "PBE single point with band energies, 3 runs (14 atoms, 9×9×9 k-mesh, spin-polarised): from 61 s (bands at 25 k-points) to 67 s (bands at 39 k-points) on 4 vCPUs (Intel Xeon), summing to 3.2 min.", "Together these used 19 vCPU-hours."]}}